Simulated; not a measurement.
{"formula": "In2HfF6", "space_group": "C2/m", "property": "effective masses", "method": {"name": "r²SCAN+rVV10 without spin–orbit coupling or phonons, as the bare bands' conductivity masses, averaged over each edge's carriers at 300 K", "program": "The DFT code and BoltzTraP2 26.3.1", "known_error": "In our tests against HSE06 with spin–orbit coupling, r²SCAN's mean masses were 8% off for the electrons of 12 semiconductors and 13% off for the holes of nine, which were mostly too light."}, "notes": ["The layers lie in the ab plane.", "A carrier's mass is the harmonic mean over directions.", "The distance to the next band is the least at one k-point, among the states within 0.1 eV of the edge.", "Coordinates of k are in the reciprocal axes of the conventional cell.", "The remaining notes are on the crystal's structure and ground state.", "The gap of a halide in r²SCAN+rVV10 is typically 25 to 35% too narrow, by our tests."], "values": {"electron_mass_mₑ": 1.5, "electron_masses_by_direction_mₑ": {"at 9° from a": 0.9, "at 9° from the normal to the ab plane": 1.5, "along b": 4.8}, "electron_mass_within_layers_mₑ": 1.5, "electron_density_of_states_mass_mₑ": 3.7, "effective_density_of_conduction_states_at_300_K_per_cm3": 1.8e+20, "conduction_bottom_at": "near k = (0, 0.78, 0.5)", "distance_to_the_next_conduction_band_eV": 0.59, "hole_mass_mₑ": 1.1, "hole_masses_by_direction_mₑ": {"at 5° from c": 0.73, "at 5° from the normal to the bc plane": 1.1, "along b": 1.9}, "hole_mass_within_layers_mₑ": 1.3, "hole_density_of_states_mass_mₑ": 1.1, "effective_density_of_valence_states_at_300_K_per_cm3": 2.8e+19, "valence_top_at": "Γ", "distance_to_the_next_valence_band_eV": 2.46}, "structure": {"cell": {"a": 6.746, "b": 7.522, "c": 6.803, "beta": 109.48}, "sites": [["In", "4i", 0.3589, 0, 0.6681], ["Hf", "2a", 0, 0, 0], ["F", "4i", 0.3079, 0, 0.0276], ["F", "8j", 0.0498, 0.1858, 0.2201]], "relaxed_in": "r²SCAN+rVV10", "starting_structure": "a calculated one from the Alexandria database"}, "ground_state": {"method": "r²SCAN+rVV10", "program": "dft", "energy_above_hull_meV_per_atom": 63, "magnetic_order": "none"}, "run_times": {"this_property": ["r²SCAN+rVV10 single point with band energies, 5 runs (9 atoms, 63 k-points): from 5 s (bands at 261 k-points) to 14 s (bands at 320 k-points) on 16 vCPUs (AMD EPYC), summing to 46 s.", "r²SCAN+rVV10 single point with band energies (9 atoms, 63 k-points, bands at 1 k-point): 9 s on 4 vCPUs (AMD EPYC).", "BoltzTraP2, band interpolation and Boltzmann transport (9 atoms, 2 bands, 622 irreducible k-points): 7 s on 4 vCPUs (Intel Xeon).", "Together these used 13 vCPU-minutes."]}}